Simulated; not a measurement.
{"formula": "SrMg2BiSb", "space_group": "P3m1", "property": "lattice thermal conductivity", "of": {"temperature_K": 300}, "method": {"name": "the phonons' Boltzmann equation with three-phonon, four-phonon and isotope scattering, and wave-like tunnelling between branches, on forces from r²SCAN+rVV10", "program": "The DFT code, phono3py 4.13 and FourPhonon 1.3, with our own scripts for the force constants", "known_error": "In our test of r²SCAN near 300 K on 44 crystals that are bonded in three dimensions, it lay typically 13% above single crystals' measured values and 50% above polycrystals', and one in ten was off by a factor of 2."}, "notes": ["Bi and Sb are ordered here on sites with like surroundings, over which a real sample may mix them at random. The conductivity is the ordered model's. Scattering by disorder is left out, so the disordered alloy's may be several times lower, above all where it mixes unlike masses.", "The conductivity is a mean over directions, for the perfect lattice as it is at 0 K, whether or not that survives to this temperature.", "The force constants were fitted to the forces in 166 randomly displaced supercells, with Born charges found by perturbation theory with r²SCAN.", "The strongest bonds set the cubic forces' share, which says little of a loosely held atom.", "The carriers' medians are weighted by the heat that each mode carries, and that of the free path needn't be the product of the other two. These medians follow whichever modes still carry the heat, so more scattering can raise them.", "Branches are counted from the lowest at each wavevector.", "The phonons' mesh has 2,601 wavevectors, and a listed mode's share of the heat is that of all its equivalent wavevectors together. The modes nearest Γ also stand for the longer waves that the mesh misses, so their shares, and those of the lowest frequencies, depend on the mesh.", "Tunnelling between branches is in the conductivity, and is left out of the shares of the heat and of the medians.", "The grains' walls are taken to scatter every phonon. The values by axis within one grain include tunnelling.", "Wavevectors q are in the reciprocal axes of the conventional cell.", "The vibrations are calculated without spin–orbit coupling, which can shift them with such heavy atoms.", "The remaining notes are on the crystal's structure and ground state.", "Without spin–orbit coupling, the gap in r²SCAN+rVV10 of a compound of Pb, Bi or Po can be far wider than the real one, as it is in PbTe and Bi₂Te₃.", "With spin–orbit coupling a gap in r²SCAN+rVV10 is usually too narrow, so it needn't be nearer the real one than the gap without."], "values": {"conductivity_W_per_m_K": 5.0, "conductivity_by_axis_W_per_m_K": {"a": 5.3, "b": 5.3, "c": 4.2}, "isotopically_pure_conductivity_W_per_m_K": 5.0, "conductivity_in_100_nm_grains_W_per_m_K": 3.2, "conductivity_by_axis_within_one_100_nm_grain_W_per_m_K": {"a": 3.6, "b": 3.6, "c": 2.6}, "frequency_below_which_heat_is_carried_in_100_nm_grains_cm-1": {"50%": 53, "90%": 94}, "percent_of_heat_by_the_lowest_three_branches_in_100_nm_grains": 68, "lattice_thermal_diffusivity_mm2_per_s": 3.9, "isochoric_heat_capacity_MJ_per_m3_K": 1.28, "heat_carriers": {"median_free_path_nm": 42, "median_speed_km_per_s": 1.7, "median_lifetime_ps": 26, "percent_of_heat_capacity_that_carries_half_the_heat": 3.1}, "frequency_below_which_heat_is_carried_cm-1": {"50%": 47, "90%": 88}, "percent_of_heat_by_frequency_cm-1": {"0 to 20": 13, "20 to 30": 10, "30 to 40": 16, "40 to 50": 18, "50 to 60": 16, "60 to 70": 7, "70 to 80": 7, "80 to 90": 6, "90 to 100": 4, "over 100": 5}, "percent_of_heat_by_branch": {"1": 30, "2": 25, "3": 22, "4": 8, "5": 8, "6": 2, "7 to 15": 5}, "modes_that_carry_the_most_heat": [{"branch": 2, "at": "q = (1/17, 0, 1/9)", "equivalent_wavevectors": 6, "frequency_cm-1": 15, "speed_km_per_s": 2.2, "lifetime_ps": 260, "percent_of_heat": 2.5}, {"branch": 3, "at": "q = (1/17, 0, 0)", "equivalent_wavevectors": 6, "frequency_cm-1": 19, "speed_km_per_s": 3.9, "lifetime_ps": 58, "percent_of_heat": 2.0}, {"branch": 1, "at": "q = (0, 1/17, 1/9)", "equivalent_wavevectors": 6, "frequency_cm-1": 15, "speed_km_per_s": 2.2, "lifetime_ps": 180, "percent_of_heat": 1.8}, {"branch": 3, "at": "q = (0, 0, 1/9)", "equivalent_wavevectors": 2, "frequency_cm-1": 17, "speed_km_per_s": 3.6, "lifetime_ps": 130, "percent_of_heat": 1.4}, {"branch": 1, "at": "q = (1/17, 0, 1/9)", "equivalent_wavevectors": 6, "frequency_cm-1": 14, "speed_km_per_s": 2.0, "lifetime_ps": 160, "percent_of_heat": 1.3}, {"branch": 1, "at": "q = (1/17, 0, 0)", "equivalent_wavevectors": 6, "frequency_cm-1": 11, "speed_km_per_s": 2.3, "lifetime_ps": 98, "percent_of_heat": 1.2}, {"branch": 3, "at": "q = (1/17, 1/17, 1/9)", "equivalent_wavevectors": 12, "frequency_cm-1": 36, "speed_km_per_s": 3.6, "lifetime_ps": 28, "percent_of_heat": 1.2}, {"branch": 3, "at": "q = (0, 1/17, 1/9)", "equivalent_wavevectors": 6, "frequency_cm-1": 25, "speed_km_per_s": 3.6, "lifetime_ps": 42, "percent_of_heat": 1.1}], "heat_capacity_weighted_anharmonic_linewidth_percent_of_frequency": 0.88, "cubic_forces_at_classical_thermal_displacements_percent_of_harmonic": 20, "four_phonon_percent_of_heat_carrying_phonons_scattering": 10, "tunnelling_percent_of_conductivity": 1}, "structure": {"cell": {"a": 4.753, "c": 7.875}, "sites": [["Sr", "1a", 0, 0, 0], ["Mg", "1b", "1/3", "2/3", 0.3668], ["Mg", "1c", "2/3", "1/3", 0.6203], ["Bi", "1b", "1/3", "2/3", 0.743], ["Sb", "1c", "2/3", "1/3", 0.2532]], "relaxed_in": "r²SCAN+rVV10", "starting_structure": "a calculated one from the Open Quantum Materials Database"}, "ground_state": {"method": "r²SCAN+rVV10", "program": "dft", "energy_above_hull_meV_per_atom": 2, "magnetic_order": "none"}, "notes_on_the_results": {"notes": ["The conductivity would be 12% higher without four-phonon scattering, and 1% lower in the relaxation-time approximation.", "Our own correction for the longest sound waves, which phono3py's mesh samples poorly, gives 6% of the conductivity.", "By the fitted force constants, the lowest optical mode at Γ is 67 cm⁻¹, moving the atoms mostly perpendicular to c, with 45% of its kinetic energy on Sb and 43% on Bi; and the lowest mode of the waves that double the cell, at A, is 41 cm⁻¹, moving the atoms mostly perpendicular to c, with 73% of its kinetic energy on Bi and 17% on Sr. A mode can be low because its atoms are heavy, so these shares needn't show which atom is held most loosely.", "A separate calculation of its harmonic spectrum, by frozen waves, found no imaginary mode at its own wavevectors."]}, "run_times": {"this_property": ["Drawing of randomly displaced supercells: 1 s on 4 vCPUs (AMD EPYC).", "r²SCAN+rVV10 single point, 88 runs: from 6 s (30 atoms, 2×2×2 k-mesh) to 17 s (30 atoms, 18 k-points) on 16 vCPUs (AMD EPYC), summing to 14 min.", "r²SCAN+rVV10 single point, 82 runs: from 12 s (20 atoms, 2×2×2 k-mesh) to 25 s (25 atoms, 8 k-points) on 4 vCPUs (AMD EPYC), summing to 23 min.", "r²SCAN DFPT permittivity and Born charges with their ground state (5 atoms, 144 k-points, 847-point k-mesh for the density and further k-points of its own for the field's response): 1.7 min on 4 vCPUs (AMD EPYC).", "phono3py and FourPhonon, phonon Boltzmann transport with three-phonon scattering and randomly sampled four-phonon processes, after a fit of force constants to given forces (5 atoms, 2,601 three-phonon q-points): 2.5 min on 16 vCPUs (Intel Xeon).", "Together these used 6.1 vCPU-hours."]}}